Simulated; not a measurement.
{"formula": "NdAsO4", "space_group": "I4_1/a", "property": "Seebeck coefficient against doping and temperature", "of": {"carriers": "holes"}, "method": {"name": "Boltzmann equation at a constant relaxation time, on r²SCAN's bands with spin–orbit coupling", "program": "VASP 6.6.1 and BoltzTraP2 26.3.1", "known_error": "In our only tests with gaps over 1 eV in r²SCAN, on three oxides and TiCoSb, whose gaps reach 2.2 eV, it fell short of all 14 measured coefficients, typically by a third."}, "notes": ["The bands are VASP's, with its own PAW files, since our DFT code can't give spin–orbit coupling with the PAW files that we made to hold 4f in the core. So their gap without the coupling can differ from the ground state's.", "BoltzTraP2 interpolated the bands from 230 k-points that symmetry leaves distinct, and misses further points near the edges by about 1 meV.", "Each mass is that of one parabolic band with as many holes and the same conductivity or Seebeck coefficient.", "The values without an axis are for grains of all orientations side by side.", "While one sign of carrier conducts, the coefficient depends on how the relaxation time changes with energy, and not on its length. The second set of values has scattering in proportion to the density of states, which in doped crystals missed measurements by more, nearly always falling short, and sometimes had the wrong sign.", "Doping only moves the Fermi level in the static crystal's bands, which is crude at 10²¹ per cm³. Phonon drag and polarons are left out, and whether the crystal can be so doped or so heated isn't calculated.", "The remaining notes are on the crystal's structure and ground state.", "Nd is calculated as trivalent, with its 4f electrons held in the core, so their moment and levels are left out. Its PAW file is pslibrary's, regenerated with an added f projector that was set by agreement with VASP.", "The gap in r²SCAN is usually too narrow, but the 4f levels that are left out, above all Pr's and Tb's, can really lie inside a wide gap, and make the real one narrower still."], "caution": "Some of these results are doubtful; see the notes after them.", "structure": {"origin_choice": 2, "cell": {"a": 5.121, "c": 11.634}, "sites": [["Nd", "4a", 0, 0.25, 0.125], ["As", "4b", 0, 0.25, 0.625], ["O", "16f", 0.1351, 0.004, 0.7024]], "relaxed_in": "r²SCAN", "starting_structure": "a calculated one from the Materials Project"}, "values": {"net_doping_per_cm3": [1e+18, 1e+19, 1e+20, 1e+21], "seebeck_coefficient_microvolt_per_K": {"300 K": [772, 574, 376, 189], "600 K": [855, 656, 458, 263], "900 K": [898, 700, 501, 304]}, "seebeck_coefficient_with_scattering_by_density_of_states_microvolt_per_K": {"300 K": [698, 500, 306, 127], "600 K": [805, 607, 409, 219], "900 K": [875, 676, 479, 286]}, "seebeck_coefficient_by_axis_microvolt_per_K": {"a": {"300 K": [774, 576, 379, 190], "600 K": [850, 652, 453, 257], "900 K": [886, 688, 490, 292]}, "c": {"300 K": [765, 567, 370, 186], "600 K": [868, 670, 472, 279], "900 K": [925, 727, 529, 333]}}, "conductivity_over_relaxation_time_1e18_per_ohm_m_s": {"300 K": [0.0055, 0.055, 0.55, 5.3], "600 K": [0.0043, 0.043, 0.42, 4.1], "900 K": [0.0035, 0.035, 0.35, 3.4]}, "conductivity_over_relaxation_time_by_axis_1e18_per_ohm_m_s": {"a": {"300 K": [0.006, 0.06, 0.6, 5.9], "600 K": [0.0047, 0.047, 0.47, 4.5], "900 K": [0.0037, 0.037, 0.37, 3.6]}, "c": {"300 K": [0.0043, 0.043, 0.43, 4.0], "600 K": [0.0034, 0.034, 0.34, 3.3], "900 K": [0.0031, 0.031, 0.31, 3.1]}}, "fermi_level_below_the_valence_band_top_eV": {"300 K": [-0.16, -0.1, -0.04, 0.03], "600 K": [-0.39, -0.27, -0.15, -0.03], "900 K": [-0.64, -0.46, -0.28, -0.1]}, "conductivity_mass_in_electron_masses": {"300 K": [5.2, 5.2, 5.2, 5.3], "600 K": [6.6, 6.6, 6.6, 6.9], "900 K": [8.1, 8.1, 8.1, 8.3]}, "seebeck_mass_in_electron_masses": {"300 K": [8.6, 8.6, 8.6, 8.7], "600 K": [8.2, 8.2, 8.2, 8.1], "900 K": [7.6, 7.6, 7.6, 7.6]}, "highest_power_factor_over_relaxation_time_1e10_W_per_m_K2_s": {"300 K": 19, "600 K": 28, "900 K": 31}, "doping_at_that_power_factor_per_cm3": {"300 K": 1e+21, "600 K": 1e+21, "900 K": 1e+21}, "seebeck_coefficient_at_that_power_factor_microvolt_per_K": {"300 K": 189, "600 K": 263, "900 K": 304}, "gap_of_these_bands_eV": 4.91}, "ground_state": {"method": "r²SCAN", "program": "our DFT code", "energy_above_hull_meV_per_atom": 0, "magnetic_order_without_4f_moments": "none"}, "repeats": [{"of": "Boltzmann transport at a constant relaxation time", "report": ["It gave no result. No second program here can calculate this crystal's bands in r²SCAN with spin–orbit coupling."]}], "notes_on_the_results": {"notes": ["The holes are so heavy that they may hop rather than move in bands, which the calculation assumes.", "The bands have a gap of 4.91 eV, against a gap of 4.92 eV without spin–orbit coupling. The 4f electrons of Nd are held in the core. That leaves out their moments, which would scatter the carriers, and their levels, which may lie in the gap and trap them.", "Within 0.3 eV of their top, the valence bands have maxima at Γ (one valley), at Γ (one valley, 0.02 eV lower), at a point near k = (0.01, 0.23, 1) (one valley, 0.26 eV lower) and at a point near k = (0.19, 0.18, 0.99) (4 valleys, 0.28 eV lower). Here k is in the reciprocal axes of the conventional cell. Valleys with a barrier of under 15 meV between them count as one.", "The highest power factor is sought among the dopings of 10¹⁷ to 10²¹ per cm³ that give the coefficient the carriers' own sign, and leave the Fermi level within 0.5 eV of the gap. At 300, 600 and 900 K it is still rising at one of those limits."]}, "run_times": {"this_property": ["VASP, r²SCAN single point, 2 runs (12 atoms): 47 s (32 k-points, light settings) and 2.6 min (128 k-points) on 4 vCPUs (AMD EPYC).", "VASP, r²SCAN single point with band energies (12 atoms, 75 k-points, bands at 91 k-points): 5.5 min on 4 vCPUs (AMD EPYC).", "VASP, r²SCAN+SOC single point with band energies, 3 runs (12 atoms, 75 k-points): from 7.5 min (bands at 30 k-points) to 26 min (bands at 192 k-points) on 16 vCPUs (AMD EPYC), summing to 43 min.", "BoltzTraP2, band interpolation and Boltzmann transport (12 atoms, 11 bands, 230 irreducible k-points): 10 s on 4 vCPUs (Intel Xeon).", "BoltzTraP2, band interpolation and search for valleys (12 atoms, 11 bands, 230 irreducible k-points): 4 s on 4 vCPUs (Intel Xeon).", "Together these used 12 vCPU-hours."]}}